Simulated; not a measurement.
{"material": "amorphous SiO₂/largely crystalline HfO₂ with an oxide layer of 75% Pm and 25% W", "family": "dipole layers between amorphous silica and largely crystalline hafnia", "design": {"dopant": "W", "codopant": "Pm", "share": 75}, "added_cations_1e14_per_cm2": {"Pm": 5.44, "W": 1.81}, "method": "Learned potentials made this structure. NEP89 quenched the two films, and PET-MAD relaxed them, and then, with every mass set to 25 u, melted the middle of the stack at 5000 K, held it at 3200 K for 4.5 ps, cooled it to 1400 K in 9 ps and then to 100 K, and relaxed it. r²SCAN in our DFT code at 500 eV (PAW, Γ point, dipole correction) then relaxed it for up to 12 steps, towards 0.12 eV/Å. Atoms tagged 0 stayed where the potentials put them, and those tagged 2 moved as one body. The undoped stacks' and crystalline oxides' values were calculated beforehand in our DFT code, with the same PAW files. A threshold shift is the vacuum step of a blank, which is the same stack with a layer of HfO₂, less this stack's. The learned potential is poor for open 4f shells, so it melted La in place of Pm, and only the DFT relaxation tells the two apart. There Pm is trivalent, with its 4f electrons held in the core, so their levels are left out of the gap.", "check_against_measurements": "This method missed its check: for six elements, differences between mean shifts were 0.32 V off, where 0.25 was allowed and predicting no change gives 0.44. That supports a large change's direction, and not its size. The other quantities are unchecked. No measured shift was compared for Pm. No measured shift was compared for W.", "limits": "There is no silicon channel, gate metal or fixed charge, and the layer was put at the interface by hand. The potentials have no explicit long-range electrostatics. PET-MAD's energies favour large dipoles more than r²SCAN's do, so it probably exaggerates differences between layers. The slab's free faces can set its gap. The melt's height is fixed by an assumed volume for each oxide, which the added thickness mostly repeats.", "note": "This is one small glass. Its step scatters from glass to glass by 0.6 to 1.2 V, depending on the layer, so only the mean of many is a prediction. A state's shares are as our DFT code divides it among the atoms, and another division would give other shares.", "caution": "Some of these results are doubtful; see the notes after them.", "zero_of_the_shifts": "The blank only adds HfO₂ to HfO₂, which should shift nothing, yet its vacuum step lies 0.26 ± 0.05 V from that of the stack with no layer, for an unknown cause. So the zero of these shifts is unsure by about that much, and those from the blank were mostly more negative than the measured ones.", "threshold_shift_of_all_cells_V": {"mean": -0.418, "standard_error": 0.075, "cells": 128, "mean_from_the_stack_with_no_layer": -0.153}, "r2SCAN": {"vacuum_step_hafnia_less_silica_eV": -0.902, "slab_gap_eV": 3.729, "highest_filled_state_shares": {"Si": 0.0, "O": 0.94, "Hf": 0.03, "Pm": 0.03, "W": 0.0}, "lowest_empty_state_shares": {"Si": 0.0, "O": 0.37, "Hf": 0.02, "Pm": 0.07, "W": 0.54}, "threshold_shift_V": -0.571, "largest_force_left_eV_per_angstrom": 0.199, "dopants": {"Pm": {"effective_coordination_number": 4.97, "oxygen_bond_angstrom": 2.359, "share_of_its_oxygens_on_Si": 0.13, "share_of_its_oxygens_on_Hf": 0.52}, "W": {"effective_coordination_number": 4.35, "oxygen_bond_angstrom": 1.829, "share_of_its_oxygens_on_Si": 0.0, "share_of_its_oxygens_on_Hf": 0.4}}, "Si_O_Si_bridges": 47, "oxygens_on_one_Si": 2, "O_O_bonds": 0}, "structure_from_the_learned_potentials": {"cell_angstrom": [10.5, 10.5, 30.0], "elements": "Si Si O O O O O Si O O Si O O O Si O O O Si O O Si Si O O O O Si O O O O Si O Si O Si O Si O O O O O Si O Si Si Si O O Si Si O O O O O O Si O O O O O Si O Si Si O Si O O O O Hf O Hf Hf Hf O O O O O O Hf Hf Hf O O O Hf Hf Hf O O O O O Hf O O O O Hf Hf O O Hf O Hf O O O Hf Hf O O O Hf Hf O O Hf O Hf Hf O Hf O Hf O O O O O O O O O O O O Pm Pm W O O O O O W O O Pm O O O O Pm Pm O O Pm O O", "tags": "00011101010000001100100100011011000111101101111110000000010110110001011022212212211211211212211211212222111122221212121212111122212211111111222211111111111111111111111", "positions_angstrom": [[7.484, 8.54, 6.32], [7.099, 0.85, 6.308], [1.597, 6.34, 5.978], [5.656, 0.647, 12.082], [5.545, 4.23, 12.318], [8.266, 0.277, 11.663], [4.735, 9.194, 8.986], [2.955, 8.679, 11.776], [6.748, 2.186, 5.442], [0.302, 0.616, 11.12], [2.865, 2.581, 6.445], [6.34, 3.605, 7.553], [8.898, 7.745, 6.367], [1.711, 3.65, 6.008], [1.023, 4.974, 6.619], [5.766, 0.5, 7.208], [3.003, 4.978, 12.438], [8.08, 4.764, 12.003], [5.43, 6.338, 6.084], [4.28, 2.982, 5.805], [7.063, 2.547, 10.957], [6.027, 9.98, 8.459], [9.657, 0.68, 8.139], [9.936, 3.002, 11.547], [5.428, 6.012, 7.699], [2.886, 7.628, 7.934], [1.308, 4.886, 8.221], [4.03, 3.808, 11.966], [1.823, 6.207, 10.337], [9.919, 5.189, 6.427], [6.634, 0.32, 9.667], [10.495, 5.375, 12.806], [6.574, 5.019, 8.335], [10.076, 2.051, 8.933], [5.82, 3.424, 6.012], [1.663, 2.731, 10.288], [6.924, 0.951, 11.103], [3.669, 2.332, 12.628], [2.632, 6.367, 11.713], [6.456, 7.503, 5.654], [3.72, 1.123, 10.304], [9.954, 5.18, 10.194], [7.07, 8.876, 7.868], [3.96, 7.371, 11.572], [6.801, 4.102, 11.291], [6.483, 4.88, 9.919], [9.668, 4.595, 11.681], [4.08, 0.918, 11.883], [9.564, 10.041, 10.938], [3.097, 2.569, 8.044], [2.08, 8.963, 5.848], [1.762, 10.338, 6.679], [2.645, 7.499, 6.33], [8.332, 1.097, 7.328], [2.472, 10.2, 8.123], [7.482, 9.965, 5.508], [10.321, 6.966, 8.378], [2.427, 8.975, 10.292], [4.007, 6.961, 5.64], [0.614, 5.862, 9.312], [3.328, 10.083, 12.5], [2.395, 1.121, 5.924], [9.395, 10.042, 9.294], [3.982, 3.678, 10.34], [0.201, 0.15, 7.008], [9.241, 6.435, 7.257], [7.943, 5.784, 7.948], [0.205, 2.095, 10.457], [3.154, 8.936, 8.856], [9.791, 8.677, 11.712], [3.106, 2.499, 9.634], [5.884, 4.93, 5.356], [5.632, 4.216, 22.628], [5.634, 7.716, 22.621], [8.159, 0.722, 22.822], [0.062, 7.73, 20.482], [8.156, 7.721, 22.819], [4.375, 0.716, 24.205], [5.348, 0.73, 20.55], [9.625, 4.218, 24.217], [2.905, 7.713, 22.812], [1.852, 7.645, 12.506], [3.987, 4.264, 18.916], [0.384, 0.729, 22.624], [9.472, 5.931, 20.708], [1.519, 6.026, 20.886], [4.376, 4.214, 24.21], [7.955, 2.477, 19.166], [2.737, 9.493, 19.329], [5.665, 2.468, 24.585], [9.261, 4.244, 18.778], [0.381, 4.216, 22.634], [9.625, 7.719, 24.206], [7.995, 5.982, 19.216], [0.056, 4.21, 20.52], [3.226, 2.462, 24.64], [9.498, 9.511, 20.678], [6.619, 0.684, 19.022], [0.417, 9.471, 24.568], [7.878, 6.75, 14.296], [1.793, 9.467, 23.101], [0.383, 7.715, 22.623], [2.909, 0.719, 22.814], [3.226, 9.464, 24.626], [9.13, 7.682, 18.983], [0.094, 0.742, 20.458], [5.363, 4.23, 20.52], [5.922, 4.724, 15.323], [8.475, 5.974, 24.638], [9.628, 0.72, 24.208], [5.636, 0.726, 22.626], [1.789, 2.466, 23.114], [1.488, 9.478, 20.958], [5.664, 9.467, 24.572], [4.232, 2.48, 20.704], [7.041, 5.969, 23.11], [2.764, 2.478, 19.256], [8.156, 4.219, 22.831], [2.764, 2.74, 17.168], [3.226, 5.969, 24.636], [5.343, 7.723, 20.546], [7.044, 9.471, 23.109], [1.501, 2.469, 20.942], [9.206, 0.73, 18.792], [7.991, 9.417, 19.228], [6.772, 2.477, 20.936], [4.374, 7.714, 24.2], [1.789, 5.963, 23.113], [8.478, 9.47, 24.637], [2.808, 5.998, 19.258], [0.415, 5.971, 24.584], [7.041, 2.47, 23.116], [9.469, 2.472, 20.64], [7.664, 9.555, 17.173], [6.775, 9.455, 20.964], [3.975, 0.71, 18.884], [6.792, 5.949, 20.913], [4.234, 9.501, 20.768], [6.606, 7.758, 18.986], [0.08, 6.689, 15.998], [8.477, 2.469, 24.644], [5.665, 5.968, 24.577], [0.417, 2.466, 24.587], [2.905, 4.215, 22.828], [10.111, 7.43, 13.599], [5.332, 2.997, 16.86], [1.418, 7.829, 16.574], [7.76, 5.992, 17.079], [4.259, 5.956, 20.774], [3.912, 7.74, 19.038], [0.365, 9.39, 16.394], [1.327, 7.877, 18.878], [6.795, 6.258, 15.611], [5.593, 7.529, 15.844], [2.283, 6.177, 17.244], [9.04, 0.681, 16.394], [6.646, 4.168, 18.942], [1.413, 4.203, 19.009], [0.296, 2.164, 16.039], [2.25, 7.99, 15.07], [2.269, 0.787, 16.152], [5.36, 9.538, 17.108], [2.854, 9.28, 17.241], [7.611, 2.345, 17.122], [0.615, 4.272, 16.838], [4.703, 0.944, 16.021], [1.463, 0.752, 18.934]]}, "structure_after_r2SCAN": {"cell_angstrom": [10.5, 10.5, 30.0], "elements": "Si Si O O O O O Si O O Si O O O Si O O O Si O O Si Si O O O O Si O O O O Si O Si O Si O Si O O O O O Si O Si Si Si O O Si Si O O O O O O Si O O O O O Si O Si Si O Si O O O O Hf O Hf Hf Hf O O O O O O Hf Hf Hf O O O Hf Hf Hf O O O O O Hf O O O O Hf Hf O O Hf O Hf O O O Hf Hf O O O Hf Hf O O Hf O Hf Hf O Hf O Hf O O O O O O O O O O O O Pm Pm W O O O O O W O O Pm O O O O Pm Pm O O Pm O O", "tags": "00011101010000001100100100011011000111101101111110000000010110110001011022212212211211211212211211212222111122221212121212111122212211111111222211111111111111111111111", "positions_angstrom": [[7.484, 8.54, 6.32], [7.099, 0.85, 6.308], [1.597, 6.34, 5.978], [5.71, 0.715, 12.08], [5.588, 4.136, 12.307], [8.3, 0.273, 11.626], [4.735, 9.194, 8.986], [2.998, 8.636, 11.772], [6.748, 2.186, 5.442], [0.313, 0.642, 11.085], [2.865, 2.581, 6.445], [6.34, 3.605, 7.553], [8.898, 7.745, 6.367], [1.711, 3.65, 6.008], [1.023, 4.974, 6.619], [5.766, 0.5, 7.208], [3.052, 4.942, 12.424], [8.103, 4.736, 12.025], [5.43, 6.338, 6.084], [4.28, 2.982, 5.805], [7.157, 2.549, 10.888], [6.027, 9.98, 8.459], [9.657, 0.68, 8.139], [10.019, 3.044, 11.58], [5.428, 6.012, 7.699], [2.886, 7.628, 7.934], [1.308, 4.886, 8.221], [4.065, 3.767, 11.934], [1.87, 6.173, 10.319], [9.919, 5.189, 6.427], [6.637, 0.313, 9.661], [10.471, 5.447, 12.894], [6.574, 5.019, 8.335], [10.076, 2.051, 8.933], [5.82, 3.424, 6.012], [1.696, 2.735, 10.272], [6.964, 0.965, 11.075], [3.642, 2.306, 12.57], [2.693, 6.329, 11.685], [6.456, 7.503, 5.654], [3.761, 1.104, 10.271], [9.984, 5.219, 10.25], [7.07, 8.876, 7.868], [4.013, 7.339, 11.527], [6.848, 4.085, 11.275], [6.503, 4.886, 9.922], [9.706, 4.636, 11.749], [4.12, 0.9, 11.854], [9.595, 10.062, 10.874], [3.097, 2.569, 8.044], [2.08, 8.963, 5.848], [1.762, 10.338, 6.679], [2.645, 7.499, 6.33], [8.332, 1.097, 7.328], [2.472, 10.2, 8.123], [7.482, 9.965, 5.508], [10.321, 6.966, 8.378], [2.439, 8.947, 10.296], [4.007, 6.961, 5.64], [0.626, 5.867, 9.322], [3.432, 10.037, 12.452], [2.395, 1.121, 5.924], [9.384, 10.036, 9.251], [4.025, 3.668, 10.308], [0.201, 0.15, 7.008], [9.241, 6.435, 7.257], [7.943, 5.784, 7.948], [0.228, 2.131, 10.451], [3.154, 8.936, 8.856], [9.863, 8.666, 11.528], [3.137, 2.485, 9.627], [5.884, 4.93, 5.356], [5.335, 5.26, 22.097], [5.337, 8.76, 22.091], [7.862, 1.767, 22.292], [-0.251, 8.758, 19.98], [7.86, 8.765, 22.288], [4.078, 1.76, 23.675], [5.064, 1.751, 20.018], [9.328, 5.262, 23.686], [2.608, 8.757, 22.282], [1.927, 7.571, 12.514], [3.736, 5.279, 18.394], [0.088, 1.773, 22.093], [9.169, 6.952, 20.196], [1.223, 7.05, 20.37], [4.08, 5.258, 23.68], [7.68, 3.517, 18.645], [2.46, 10.495, 18.809], [5.368, 3.512, 24.054], [9.01, 5.28, 18.233], [0.084, 5.26, 22.104], [9.328, 8.763, 23.675], [7.718, 7.006, 18.687], [-0.226, 5.253, 19.997], [2.929, 3.506, 24.109], [9.207, 10.561, 20.134], [6.323, 1.747, 18.491], [0.12, 10.515, 24.038], [7.745, 7.351, 13.816], [1.497, 10.511, 22.57], [0.086, 8.759, 22.093], [2.612, 1.763, 22.284], [2.93, 10.508, 24.096], [8.829, 8.71, 18.481], [-0.184, 1.773, 19.914], [5.093, 5.271, 19.99], [5.521, 5.695, 14.972], [8.179, 7.018, 24.108], [9.332, 1.764, 23.678], [5.339, 1.77, 22.095], [1.493, 3.51, 22.583], [1.201, 10.534, 20.417], [5.368, 10.511, 24.042], [3.961, 3.512, 20.194], [6.744, 7.013, 22.58], [2.504, 3.524, 18.78], [7.86, 5.264, 22.3], [2.516, 3.817, 16.687], [2.93, 7.013, 24.106], [5.058, 8.76, 20.012], [6.747, 10.515, 22.578], [1.218, 3.491, 20.414], [8.923, 1.776, 18.266], [7.689, 10.451, 18.677], [6.495, 3.522, 20.41], [4.077, 8.758, 23.67], [1.492, 7.008, 22.582], [8.181, 10.514, 24.106], [2.528, 7.032, 18.724], [0.119, 7.015, 24.054], [6.744, 3.514, 22.585], [9.192, 3.508, 20.107], [7.32, 10.606, 16.646], [6.48, 10.503, 20.426], [3.666, 1.714, 18.361], [6.497, 6.994, 20.368], [3.933, 10.525, 20.249], [6.3, 8.823, 18.438], [-0.31, 7.498, 15.81], [8.181, 3.513, 24.114], [5.368, 7.012, 24.047], [0.12, 3.51, 24.057], [2.609, 5.259, 22.297], [10.108, 7.614, 13.421], [5.061, 3.925, 16.425], [0.951, 8.847, 16.183], [7.387, 7.064, 16.594], [3.966, 6.996, 20.234], [3.648, 8.785, 18.494], [-0.119, 10.319, 16.326], [1.051, 8.844, 18.416], [6.505, 7.192, 15.075], [5.44, 8.616, 15.118], [2.041, 7.244, 16.705], [8.755, 1.724, 15.981], [6.372, 5.182, 18.405], [1.169, 5.239, 18.517], [0.056, 3.09, 15.617], [1.288, 9.064, 14.462], [1.98, 1.817, 15.904], [5.067, 10.456, 16.533], [2.513, 10.178, 16.657], [7.321, 3.36, 16.594], [0.456, 5.184, 16.386], [4.389, 1.894, 15.618], [1.186, 1.79, 18.359]]}, "notes_on_the_results": {"known_limit": "Where our DFT code holds a lanthanide's 4f shell in the core, it uses pslibrary's PAW files with an added f projector. That projector was set by agreement with VASP, so a repeat in VASP isn't wholly independent. "}, "run_times": ["melt and quench of 2 cells with the learned potential PET-MAD, 64 runs (167 atoms): 3,200 to 5,192 s each on 4 vCPUs (AMD EPYC, Intel Xeon).", "r²SCAN relaxation in our DFT code, 128 runs (167 atoms): 168 to 844 s each on 16 vCPUs (AMD EPYC, Intel Xeon).", "HSE06 single point in our DFT code, 4 runs (167 atoms): 476 to 1,114 s each on 16 vCPUs (AMD EPYC, Intel Xeon)."]}